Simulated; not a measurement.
{"formula": "TlCu5V3O13", "space_group": "P-1", "property": "Bader charges", "method": {"name": "r²SCAN+U (U = 3 eV on Cu and 1 eV on V), with Bader's analysis of the density", "program": "our DFT code", "known_error": "In our tests on over 100 crystals, our DFT code's and VASP's mean charges of an element differed by 0.01 e in the median, and by about 0.3 e at most, in perchlorates, where our DFT code's match a calculation with all the electrons."}, "notes": ["Sites are numbered by element in the order of the structure's list, and are given only where an element's atoms differ by 0.05 e or more.", "A Bader charge is not an oxidation state: in a salt it's usually smaller, and in an alloy it also counts how the atoms share the space.", "Our own script averages the atoms' charges, and gives any maximum of the density on a bond between two like atoms of a non-metal or metalloid to those atoms.", "The values leave out spin–orbit coupling.", "The remaining notes are on the crystal's structure and ground state.", "In our tests on ten oxides and oxychlorides of divalent Cu, the gap in r²SCAN with a U missed measured ones by 0.4 eV on average, and was from 1.0 too narrow to 0.4 too wide.", "r²SCAN+U can choose the wrong magnetic order, or give one to a crystal that really has none.", "Where Cu is beyond divalent, the gap and the moments can be false: r²SCAN with a U gave both to LaCuO₃, whose films are paramagnetic metals (Wang et al., arXiv:2504.07369, 2025)."], "caution": "The crystal's structure or ground state is in some doubt; see the notes after the results.", "structure": {"cell": {"a": 6.095, "b": 8.252, "c": 10.757, "alpha": 97.68, "beta": 92.21, "gamma": 90.33}, "sites": [["Tl", "2i", 0.2483, 0.019, 0.4053], ["Cu", "2i", 0.0006, 0.6033, 0.7723], ["Cu", "2i", 0.2345, 0.1109, 0.1086], ["Cu", "2i", 0.2564, 0.3087, 0.6474], ["Cu", "2i", 0.268, 0.3562, 0.9398], ["Cu", "2i", 0.4936, 0.3945, 0.2324], ["V", "2i", 0.242, 0.62, 0.4936], ["V", "2i", 0.256, 0.6831, 0.1185], ["V", "2i", 0.2565, 0.9742, 0.7901], ["O", "2i", 0.0086, 0.7248, 0.4667], ["O", "2i", 0.0192, 0.6274, 0.1864], ["O", "2i", 0.0285, 0.8468, 0.7811], ["O", "2i", 0.241, 0.3441, 0.1187], ["O", "2i", 0.2416, 0.8826, 0.1129], ["O", "2i", 0.2465, 0.549, 0.6558], ["O", "2i", 0.2559, 0.4602, 0.3817], ["O", "2i", 0.2515, 0.0794, 0.6658], ["O", "2i", 0.2669, 0.5912, 0.9658], ["O", "2i", 0.2673, 0.1166, 0.9238], ["O", "2i", 0.4567, 0.7418, 0.4792], ["O", "2i", 0.4781, 0.847, 0.7804], ["O", "2i", 0.4937, 0.365, 0.8002]], "relaxed_in": "r²SCAN+U (U = 3 eV on Cu and 1 eV on V)", "starting_structure": "a measured one from the Crystallography Open Database"}, "values": {"mean_charges_e": {"Tl": 0.84, "Cu": 1.28, "V": 2.27, "O": -1.08}, "charges_of_unlike_sites_e": {"Cu1": 1.28, "Cu2": 1.29, "Cu3": 1.31, "Cu4": 1.24, "Cu5": 1.27, "V1": 2.24, "V2": 2.28, "V3": 2.29, "O1": -1.05, "O2": -1.09, "O3": -1.1, "O4": -1.11, "O5": -1.02, "O6": -1.19, "O7": -1.03, "O8": -1.05, "O9": -1.06, "O10": -1.09, "O11": -1.03, "O12": -1.09, "O13": -1.14}, "mean_basin_volumes_Å3": {"Tl": 25.2, "Cu": 9.5, "V": 7.5, "O": 13.3}}, "ground_state": {"method": "r²SCAN+U", "program": "our DFT code", "energy_above_hull_meV_per_atom": 3, "magnetic_order": "antiferromagnetic", "kind_of_order_is_decided_in_this_method": false}, "notes_on_the_results": {"notes": ["The remaining notes are on the crystal's structure and ground state.", "The magnetic order is undecided, since the lowest states are too close to rank with confidence.", "The gap depends on the order: in r²SCAN+U and on the same k-points, another state, with a net moment of 1.0 μB per formula unit, has a gap that is 0.09 eV narrower."]}, "run_times": {"this_property": ["Our DFT code, r²SCAN+U single point with Bader charges (44 atoms, 72 k-points, spin-polarised): 4.9 min on 16 vCPUs (AMD EPYC)."]}}